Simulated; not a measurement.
{"formula": "Ti6NbZn", "space_group": "P4/mmm", "property": "magnetic moments under pressure", "method": {"name": "r²SCAN, from cells of slightly less and more volume with the shape and atoms relaxed, at 0 K", "program": "dft", "known_error": "In our tests of r²SCAN on three strongly magnetic metals, the net moment's fall with pressure was within 12% of the measured one in two of them, but three times too small in YFe₂, and in 29 crystals whose d ln m/d ln V was 1 or more, another meta-GGA found no magnetic order in half, and typically differed by a factor of two in the rest."}, "notes": ["The remaining notes are on the crystal's structure and ground state.", "r²SCAN can give a metal moments that are too large, or that the real one lacks, and can choose the wrong order."], "values": {"log_moment_slope_with_log_volume": 4.91, "hydrostatic_bulk_modulus_GPa": 100}, "structure": {"cell": {"a": 6.241, "c": 3.488}, "sites": [["Ti", "2e", 0, 0.5, 0.5], ["Ti", "4j", 0.2508, 0.2508, 0], ["Nb", "1b", 0, 0, 0.5], ["Zn", "1d", 0.5, 0.5, 0.5]], "relaxed_in": "r²SCAN", "starting_structure": "a calculated one from the Alexandria database"}, "ground_state": {"method": "r²SCAN", "program": "dft", "energy_above_hull_meV_per_atom": 49, "magnetic_order": "ferrimagnetic"}, "notes_on_the_results": {"notes": ["With 2% less and more volume (steps of 0.02 in ln V), and the shape and atoms relaxed, in the same magnetic order, the pressure changes by +2.11 and −1.91 GPa, which is a bulk modulus of 100 GPa. Each 1% of volume changes a by 0.36% and c by 0.28%.", "The integral of the spin density's size, which is 0.60 μB per atom, changes by −9.23% when squeezed and by +10.41% when stretched, so d ln m/d ln V is 4.91. The net moment changes by −0.298 and +0.326 μB per formula unit."]}, "run_times": {"this_property": ["r²SCAN relaxation in a fixed cell, 7 runs (8 atoms, 648 k-points, spin-polarised): from 8 s (1 step) to 15 s (3 steps) on 16 vCPUs (AMD EPYC), summing to 82 s."]}}